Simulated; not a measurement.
{"formula": "SrRuF6", "space_group": "P-1", "property": "phonon spectrum", "method": {"name": "harmonic phonons by finite displacements in r²SCAN", "program": "The DFT code for the forces and phonopy 4.13 for the interpolation, with our own scripts for the force constants and sums", "known_error": "In our tests of r²SCAN on magnetic insulators, mostly with a U, the highest optical frequency at Γ, without any longitudinal shift, was typically 1% from the measured one and at worst 35% (17 crystals), and the entropy, which lacks the spins' part, up to 22% too low (4)."}, "notes": ["The force constants are from frozen waves at 8 distinct wavevectors, on a superlattice that is at least 9 Å across.", "The LO–TO splitting is from Born charges and ε∞ found by perturbation theory with PBEsol+U, on the crystal as relaxed in PBEsol+U, with a U of 3.5 eV on Ru, so the longitudinal modes and the highest frequency are less sure than the rest.", "The optical frequencies at Γ are without the shift of the longitudinal modes.", "On a superlattice under 10 Å across the displacements may be off by 5% or more, since it has few of the long waves on which they rest.", "The sums over the modes are given whether or not the crystal survives to each temperature, and leave out anharmonicity, thermal expansion and the spins' part.", "An instability between the calculated wavevectors could be missed, as could a weak one to a uniform strain.", "The Debye temperature is that of a Debye spectrum with the same mean frequency, and can lie far from the usual one, which rests on the sound waves.", "The dispersion's lines are in the reciprocal axes of the conventional cell, and run from Γ up to the wave that doubles the primitive cell. A point with * is interpolated, which is least sure for the lowest branches, and can make a real mode imaginary. At ζ = 0 the longitudinal modes have their shift for that direction. On a superlattice under 10 Å across, a low mode with * can be off by half or more, as one was in our test of HfVGe.", "Wavevectors q are in the reciprocal axes of the conventional cell.", "The remaining notes are on the crystal's structure and ground state.", "r²SCAN can choose the wrong magnetic order, or give one to a crystal that really has none."], "caution": "The crystal's structure or ground state is in some doubt; see the notes after the results.", "structure": {"cell": {"a": 4.637, "b": 4.672, "c": 4.894, "alpha": 97.51, "beta": 97.85, "gamma": 98.33}, "sites": [["Sr", "1a", 0, 0, 0], ["Ru", "1h", 0.5, 0.5, 0.5], ["F", "2i", 0.1634, 0.2628, 0.573], ["F", "2i", 0.2541, 0.5612, 0.1649], ["F", "2i", 0.4369, 0.8401, 0.7456]], "relaxed_in": "r²SCAN", "starting_structure": "a calculated one, made by putting other elements into a structure from the Materials Project or the Crystallography Open Database and relaxing it with the learned potential PET-OMat"}, "values": {"has_imaginary_modes": false, "highest_frequency_cm-1": 673, "optical_frequencies_at_gamma_cm-1": [91, 97, 101, 122, 142, 159, 214, 218, 232, 241, 250, 261, 264, 274, 322, 526, 537, 539, 543, 589, 620], "highest_longitudinal_frequency_at_gamma_cm-1": 672, "frequencies_at_zone_boundary_cm-1": {"q = (0, 1/2, 0)": [57, 69, 82, 97, 102, 130, 131, 143, 154, 205, 213, 226, 240, 250, 270, 273, 288, 330, 506, 536, 538, 579, 607, 662], "q = (1/2, 0, 0)": [63, 70, 77, 82, 100, 128, 130, 140, 162, 199, 220, 228, 233, 251, 262, 283, 292, 334, 513, 528, 538, 576, 612, 671], "q = (0, 0, 1/2)": [66, 66, 82, 91, 106, 119, 123, 144, 157, 204, 212, 226, 244, 262, 268, 271, 287, 326, 510, 526, 560, 586, 612, 643], "q = (1/2, 0, 1/2)": [67, 68, 77, 79, 95, 128, 129, 138, 167, 196, 200, 231, 245, 251, 260, 263, 296, 335, 503, 536, 553, 585, 609, 644], "q = (0, 1/2, 1/2)": [70, 75, 78, 94, 95, 121, 129, 137, 166, 200, 209, 229, 230, 246, 263, 268, 299, 328, 507, 540, 548, 589, 604, 639], "q = (1/2, 1/2, 1/2)": [73, 95, 96, 105, 113, 115, 122, 123, 181, 183, 197, 216, 220, 233, 249, 285, 295, 349, 543, 545, 550, 553, 603, 616], "q = (1/2, 1/2, 0)": [74, 78, 90, 92, 96, 122, 130, 137, 159, 197, 204, 221, 235, 240, 262, 276, 304, 329, 519, 538, 557, 594, 615, 616]}, "dispersion_cm-1": {"(ζ, 0, 0)": {"ζ = 0": [0, 0, 0, 95, 101, 103, 142, 159, 169, 214, 222, 234, 241, 250, 261, 264, 284, 323, 526, 539, 543, 552, 620, 659], "ζ = 1/8*": [20, 25, 40, 93, 100, 106, 136, 158, 168, 213, 223, 234, 242, 246, 259, 270, 285, 325, 525, 536, 540, 559, 619, 661], "ζ = 1/4*": [38, 49, 76, 88, 94, 115, 123, 156, 166, 209, 220, 234, 239, 248, 257, 278, 287, 329, 520, 531, 539, 568, 616, 665], "ζ = 3/8*": [54, 69, 79, 83, 105, 111, 128, 149, 163, 202, 220, 230, 234, 251, 260, 282, 290, 333, 515, 529, 538, 574, 613, 669], "ζ = 1/2": [63, 70, 77, 82, 100, 128, 130, 140, 162, 199, 220, 228, 233, 251, 262, 283, 292, 334, 513, 528, 538, 576, 612, 671]}, "(0, ζ, 0)": {"ζ = 0": [0, 0, 0, 92, 101, 108, 142, 159, 171, 214, 220, 232, 242, 250, 264, 266, 275, 326, 526, 539, 543, 563, 620, 647], "ζ = 1/8*": [19, 24, 40, 90, 106, 107, 142, 151, 171, 214, 222, 233, 237, 253, 257, 273, 278, 326, 522, 538, 542, 566, 617, 650], "ζ = 1/4*": [36, 47, 77, 85, 105, 114, 137, 141, 167, 211, 222, 232, 236, 248, 262, 274, 284, 327, 515, 537, 541, 572, 613, 655], "ζ = 3/8*": [50, 66, 79, 102, 107, 110, 133, 145, 159, 206, 216, 228, 238, 249, 268, 273, 288, 329, 509, 537, 539, 578, 609, 660], "ζ = 1/2": [57, 69, 82, 97, 102, 130, 131, 143, 154, 205, 213, 226, 240, 250, 270, 273, 288, 330, 506, 536, 538, 579, 607, 662]}, "(0, 0, ζ)": {"ζ = 0": [0, 0, 0, 96, 101, 108, 142, 159, 172, 214, 218, 233, 242, 250, 262, 264, 274, 325, 526, 537, 543, 584, 620, 630], "ζ = 1/8*": [21, 23, 36, 93, 104, 108, 139, 157, 169, 212, 219, 232, 243, 253, 262, 263, 277, 325, 523, 535, 547, 585, 618, 633], "ζ = 1/4*": [39, 46, 69, 88, 106, 111, 130, 153, 164, 208, 220, 227, 245, 259, 263, 264, 282, 325, 516, 531, 554, 585, 615, 637], "ζ = 3/8*": [54, 64, 80, 97, 100, 108, 130, 147, 159, 205, 216, 226, 245, 261, 267, 269, 285, 326, 512, 528, 558, 586, 613, 641], "ζ = 1/2": [66, 66, 82, 91, 106, 119, 123, 144, 157, 204, 212, 226, 244, 262, 268, 271, 287, 326, 510, 526, 560, 586, 612, 643]}}, "density_of_states": {"bin_width_cm-1": 40, "percent_of_modes": [1, 8, 15, 12, 4, 14, 12, 6, 4, 0, 0, 0, 4, 8, 5, 7, 2]}, "mean_frequency_cm-1": 278, "mean_frequency_by_element_cm-1": {"Sr": 103, "Ru": 275, "F": 307}, "debye_temperature_of_the_mean_frequency_K": 533, "widest_gap_cm-1": 149, "branch_groups": [{"branches": 17, "range_cm-1": [0, 304], "kinetic_energy_percent": {"F": 71, "Sr": 18, "Ru": 12}}, {"branches": 1, "range_cm-1": [322, 349], "kinetic_energy_percent": {"F": 85, "Ru": 15}}, {"branches": 6, "range_cm-1": [498, 673], "kinetic_energy_percent": {"F": 85, "Ru": 15}}], "zero_point_energy_meV_per_atom": 51.7, "vibrational_free_energy_meV_per_atom": {"50 K": 51, "100 K": 49, "200 K": 35, "298 K": 12, "600 K": -96, "1000 K": -296}, "vibrational_entropy_J_per_K_mol_atoms": {"50 K": 2.5, "100 K": 8.1, "200 K": 18.2, "298 K": 26.0, "600 K": 41.7, "1000 K": 54.0}, "isochoric_heat_capacity_J_per_K_mol_atoms": {"50 K": 5.1, "100 K": 11.3, "200 K": 17.8, "298 K": 20.8, "600 K": 23.7, "1000 K": 24.5}, "isochoric_specific_heat_at_298_K_J_per_g_K": 0.55, "mean_on_site_force_constant_N_per_m": {"Sr": 65, "Ru": 725, "F": 141}, "rms_displacement_along_one_axis_at_298_K_Å": {"Sr": 0.107, "Ru": 0.083, "F": 0.122}, "rms_displacement_along_one_axis_at_0_K_Å": {"Sr": 0.046, "Ru": 0.035, "F": 0.066}, "rms_displacement_by_axis_at_298_K_Å": {"Sr": {"a": 0.106, "b": 0.105, "c": 0.115}, "Ru": {"a": 0.083, "b": 0.083, "c": 0.085}, "F": {"a": 0.121, "b": 0.12, "c": 0.125}}}, "ground_state": {"method": "r²SCAN", "program": "dft", "energy_above_hull_meV_per_atom": 0, "magnetic_order": "antiferromagnetic", "kind_of_order_is_decided_in_this_method": false}, "notes_on_the_results": {"notes": ["The zone's boundary is listed only where a wave doubles the cell. The softest mode there has 55% of its kinetic energy on F and 45% on Ru. F moves furthest.", "The forces are those of its calculated antiferromagnetic order at 0 K.", "The remaining notes are on the crystal's structure and ground state.", "The crystal's relaxation began in space group R-3 with 8 atoms in the primitive cell, and didn't keep that symmetry.", "The magnetic order is undecided, since the lowest states are too close to rank with confidence.", "Without a U, the gap in r²SCAN of a compound with moments on an open d shell can be several times too narrow.", "The ground state leaves out spin–orbit coupling, which is strong on Ru, and can change or remove the moments, and with them the order and any gap."]}, "run_times": {"this_property": ["r²SCAN single point, 124 runs (spin-polarised): from 27 s (16 atoms, 300 k-points) to 3.9 min (32 atoms, 150 k-points) on 16 vCPUs (AMD EPYC), summing to 3.3 h.", "PBEsol+U single point, 4 runs (16 atoms, spin-polarised): from 8 s (32 k-points, light settings) to 16 s (50 k-points) on 4 vCPUs (AMD EPYC), summing to 48 s.", "PBEsol+U single point (16 atoms, 216 k-points, spin-polarised): 17 s on 16 vCPUs (AMD EPYC).", "PBEsol+U search for the lowest filling of the orbitals, 2 runs (16 atoms, 18 k-points, spin-polarised, light settings): 6 to 55 s each on 4 vCPUs (AMD EPYC).", "PBEsol+U relaxation (16 atoms, 50 k-points, spin-polarised, 7 steps): 18 s on 16 vCPUs (AMD EPYC).", "PBEsol+U single point with band energies, 2 runs (16 atoms, 216 k-points, spin-polarised): 23 s (bands at 56 k-points) and 36 s (bands at 175 k-points) on 16 vCPUs (AMD EPYC).", "PBEsol+U DFPT permittivity and Born charges with their ground state (16 atoms, 90 k-points, further k-points of its own for the field's response, spin-polarised): 2.1 min on 16 vCPUs (AMD EPYC).", "phonopy, phonon spectrum and thermal properties from given force constants (8 atoms): 4 s on 4 vCPUs (AMD EPYC).", "phonopy, phonon density of states from given force constants (8 atoms): 3 s on 4 vCPUs (AMD EPYC).", "phonopy, phonon dispersion from given force constants (8 atoms): 2 s on 4 vCPUs (AMD EPYC).", "Together these used 54 vCPU-hours."]}}